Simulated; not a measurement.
{"formula": "BiPd2O4", "space_group": "P-1", "property": "Seebeck coefficient against doping and temperature", "of": {"carriers": "holes"}, "method": {"name": "Boltzmann equation at a constant relaxation time, on HSE06's bands with spin–orbit coupling, as our own script fitted them to its levels and r²SCAN's", "program": "The DFT code and BoltzTraP2 26.3.1", "known_error": "In our tests on five undoped semimetals at 300 K, it had the wrong sign in two, and missed the measured coefficients by 8 to 79 μV/K, while it gave another, Fe₂VAl, a false gap of about 1 eV. In later tests with the DFT code on ScAs and WSi₂, whose bands overlap by over 1 eV, it had the right signs, and missed their small coefficients by up to 7 μV/K. Our only test on a doped crystal whose bands overlap by over 0.1 eV in r²SCAN was Cu₃SbSe₄, which is really a semiconductor, and there it missed measured coefficients by up to 370 μV/K."}, "notes": ["BoltzTraP2 interpolated the bands from 661 k-points that symmetry leaves distinct, and misses further points near the edges by about 2 meV.", "Each mass is that of one parabolic band with as many holes and the same conductivity or Seebeck coefficient. Those are of the holes alone, and count the undoped crystal's own among them.", "While one sign of carrier conducts, the coefficient depends on how the relaxation time changes with energy, and not on its length. The second set of values has scattering in proportion to the density of states, which in doped crystals missed measurements by more, nearly always falling short, and sometimes had the wrong sign.", "The highest power factor is sought among the dopings of 10¹⁷ to 10²¹ per cm³ that give the coefficient the carriers' own sign, and leave the Fermi level within 0.5 eV of the gap.", "Doping only moves the Fermi level in the static crystal's bands, which is crude at 10²¹ per cm³. Phonon drag and polarons are left out, and whether the crystal can be so doped or so heated isn't calculated."], "caution": "Some of these results are doubtful; see the notes after them.", "structure": {"cell": {"a": 5.735, "b": 6.07, "c": 6.44, "alpha": 114.6, "beta": 95.96, "gamma": 111.5}, "sites": [["Bi", "2i", 0.3594, 0.7409, 0.6488], ["Pd", "1a", 0, 0, 0], ["Pd", "1b", 0, 0, 0.5], ["Pd", "1c", 0, 0.5, 0], ["Pd", "1e", 0.5, 0.5, 0], ["O", "2i", 0.0172, 0.3676, 0.2445], ["O", "2i", 0.141, 0.8962, 0.2273], ["O", "2i", 0.3355, 0.3615, 0.6462], ["O", "2i", 0.3746, 0.1456, 0.9916]], "relaxed_in": "r²SCAN", "starting_structure": "a calculated one from the Materials Project"}, "values": {"net_doping_per_cm3": [1e+18, 1e+19, 1e+20, 1e+21], "seebeck_coefficient_microvolt_per_K": {"300 K": [682, 484, 288, 92], "600 K": [225, 462, 332, 127], "900 K": [142, 191, 315, 147]}, "seebeck_coefficient_with_scattering_by_density_of_states_microvolt_per_K": {"300 K": [644, 448, 267, 123], "600 K": [215, 477, 358, 163], "900 K": [220, 264, 355, 183]}, "seebeck_coefficient_by_axis_microvolt_per_K": {"best conducting": {"300 K": [686, 488, 291, 93], "600 K": [506, 514, 335, 128], "900 K": [358, 377, 342, 148]}, "second": {"300 K": [616, 419, 224, 39], "600 K": [-543, -350, 261, 80], "900 K": [-400, -418, -292, 99]}, "third": {"300 K": [595, 398, 204, 24], "600 K": [-306, 101, 235, 66], "900 K": [-265, -235, 57, 78]}}, "conductivity_over_relaxation_time_1e18_per_ohm_m_s": {"300 K": [0.029, 0.29, 2.9, 29], "600 K": [0.16, 0.33, 2.9, 29], "900 K": [1.2, 1.3, 3.2, 28]}, "conductivity_over_relaxation_time_by_axis_1e18_per_ohm_m_s": {"best conducting": {"300 K": [0.083, 0.83, 8.4, 85], "600 K": [0.34, 0.93, 8.4, 84], "900 K": [2.6, 3.0, 9.0, 83]}, "second": {"300 K": [0.0029, 0.028, 0.26, 1.4], "600 K": [0.11, 0.051, 0.17, 1.1], "900 K": [0.94, 0.82, 0.35, 1.0]}, "third": {"300 K": [0.0017, 0.017, 0.15, 0.62], "600 K": [0.02, 0.018, 0.084, 0.5], "900 K": [0.14, 0.13, 0.12, 0.44]}}, "undoped_seebeck_coefficient_microvolt_per_K": {"300 K": 184, "600 K": 151, "900 K": 136}, "undoped_seebeck_coefficient_with_scattering_by_density_of_states_microvolt_per_K": {"300 K": -96, "600 K": 139, "900 K": 215}, "undoped_seebeck_coefficient_by_axis_microvolt_per_K": {"best conducting": {"300 K": 769, "600 K": 471, "900 K": 355}, "second": {"300 K": -875, "600 K": -525, "900 K": -397}, "third": {"300 K": -524, "600 K": -346, "900 K": -268}}, "undoped_conductivity_over_relaxation_time_1e18_per_ohm_m_s": {"300 K": 0.00042, "600 K": 0.15, "900 K": 1.2}, "undoped_conductivity_over_relaxation_time_by_axis_1e18_per_ohm_m_s": {"best conducting": {"300 K": 0.00079, "600 K": 0.3, "900 K": 2.6}, "second": {"300 K": 0.00038, "600 K": 0.13, "900 K": 0.96}, "third": {"300 K": 8.6e-05, "600 K": 0.022, "900 K": 0.14}}, "undoped_carriers_of_each_sign_per_cm3": {"300 K": 8100000000000000.0, "600 K": 3.2e+18, "900 K": 2.8e+19}, "fermi_level_below_the_valence_band_top_eV": {"300 K": [-0.13, -0.07, -0.01, 0.08], "600 K": [-0.25, -0.2, -0.08, 0.08], "900 K": [-0.26, -0.25, -0.15, 0.06]}, "conductivity_mass_in_electron_masses": {"300 K": [0.96, 0.96, 0.96, 0.97], "600 K": [0.98, 0.98, 0.98, 0.99], "900 K": [0.99, 0.99, 0.99, 1.0]}, "seebeck_mass_in_electron_masses": {"300 K": [4.3, 4.3, 4.3, 3.2], "600 K": [3.1, 3.1, 3.1, 2.4], "900 K": [2.4, 2.4, 2.4, 2.0]}, "highest_power_factor_over_relaxation_time_1e10_W_per_m_K2_s": {"300 K": 34, "600 K": 53, "900 K": 64}, "doping_at_that_power_factor_per_cm3": {"300 K": 4e+20, "600 K": 5e+20, "900 K": 7e+20}, "seebeck_coefficient_at_that_power_factor_microvolt_per_K": {"300 K": 172, "600 K": 184, "900 K": 182}, "gap_of_these_bands_eV": 0.51}, "ground_state": {"method": "r²SCAN", "program": "dft", "energy_above_hull_meV_per_atom": 0, "magnetic_order": "none"}, "notes_on_the_results": {"notes": ["The bands are r²SCAN's, corrected by a fit to HSE06's own levels at 68 k-points. Near the edges the fit misses a point that is left out of it by about 15 meV, on average.", "The bands have a gap of 0.51 eV, against an overlap of 0.07 eV in r²SCAN with spin–orbit coupling. HSE06 was made self-consistent on a thin k-mesh, which can widen a narrow gap by about 0.05 eV.", "Within 0.3 eV of their top, the valence bands have maxima at Γ (one valley) and at the zone-boundary point k = (0, 0.5, −0.5) (one valley, 0.02 eV lower). Here k is in the reciprocal axes of the conventional cell. Valleys with a barrier of under 15 meV between them count as one.", "If the real crystal has a gap, even HSE06 may leave it too narrow or closed, since the structure was relaxed without one, which can move the bonds that set it.", "The undoped crystal's own electrons and holes change the coefficient by 10 μV/K or more up to 10¹⁹ per cm³ at 600 K and up to 10²⁰ at 900 K, and the second set's often at heavier doping and lower temperature too. Those values hang on the gap, and on giving electrons and holes the same relaxation time.", "The undoped values hang on the gap, and the coefficient above all on the assumption that electrons and holes have the same relaxation time. At 300 K the two sets disagree even in its sign, so the bands alone don't settle it. At 300 K they hold only for a perfect crystal, since a real one's defects can outnumber so few carriers.", "The values without an axis are for grains of all orientations side by side. In so low a symmetry the axes are the conductivity's principal ones, which are found anew at each doping and temperature. It can conduct under 5% as well along the second and along the third as it does at best, so the coefficient there is of little use, and a few carriers of the other sign can set it."]}, "run_times": {"this_property": ["r²SCAN+SOC single point with band energies, 13 runs (14 atoms, 294 k-points): from 41 s (bands at 14 k-points) to 99 s (bands at 77 k-points) on 16 vCPUs (AMD EPYC), summing to 14 min.", "Gaussian-process model of a hybrid's correction to the bands, 5 runs: 1 to 2 s each on 4 vCPUs (Intel Xeon), summing to 9 s.", "HSE06+SOC single point with band energies, 5 runs (14 atoms, 3×3×3 k-mesh, light settings): from 2.0 min to 3.7 min (both of those: bands at 9 k-points) on 16 vCPUs, summing to 14 min.", "BoltzTraP2, band interpolation and Boltzmann transport (14 atoms, 5 bands, 661 irreducible k-points): 10 s on 4 vCPUs (Intel Xeon).", "BoltzTraP2, band interpolation and search for valleys (14 atoms, 5 bands, 661 irreducible k-points): 8 s on 4 vCPUs (Intel Xeon).", "Together these used 7.6 vCPU-hours."]}}